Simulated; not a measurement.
{"formula": "SrMgGa", "space_group": "P4/nmm", "property": "plasma frequency and Fermi velocity", "method": {"name": "r²SCAN", "program": "The DFT code and BoltzTraP2 26.3.1", "known_error": "In our tests on 28 metals, its plasma frequencies missed the measured ones by 13% in the median and were mostly too high, most of all in the magnets Fe and FeSn, at 1.7 and 2.6 times the measured."}, "notes": ["BoltzTraP2 interpolated the bands from 784 irreducible k-points. The sums over the Fermi surface are at 300 K, without spin–orbit coupling. The plasma frequency is Drude's, unscreened. All electrons are taken to have one mean free path λ, which isn't calculated. Correlations that make electrons heavier are left out."], "values": {"plasma_frequency_eV": 3.88, "rms_fermi_velocity_1e5_m_per_s": 5.48, "resistivity_times_mean_free_path_1e-16_ohm_m2": 18.6, "lowest_plasma_frequency_eV": 1.84, "highest_plasma_frequency_eV": 4.56, "resistivity_times_mean_free_path_along_best_axis_1e-16_ohm_m2": 13.4, "resistivity_times_mean_free_path_along_worst_axis_1e-16_ohm_m2": 79.3}, "structure": {"origin_choice": 2, "cell": {"a": 4.641, "c": 7.723}, "sites": [["Sr", "2c", 0.25, 0.25, 0.3401], ["Mg", "2a", 0.75, 0.25, 0], ["Ga", "2c", 0.25, 0.25, 0.7849]], "relaxed_in": "r²SCAN", "starting_structure": "a calculated one from the Alexandria database"}, "ground_state": {"method": "r²SCAN", "program": "dft", "energy_above_hull_meV_per_atom": 0, "magnetic_order": "none"}, "notes_on_the_results": {"notes": ["The plasma frequency is 4.56 eV in the ab plane and 1.84 along c, with a root mean square of 3.88. On their own k-mesh, these sums have 0.53 states per eV and atom at the Fermi level.", "The resistivity times λ is 13.4 × 10⁻¹⁶ Ω m² in the ab plane and 79.3 along c, with a harmonic mean of 18.6."]}, "run_times": {"this_property": ["r²SCAN single point with band energies, 2 runs (6 atoms, 294 k-points): 9 s (bands at 126 k-points) and 13 s (bands at 54 k-points) on 4 vCPUs (AMD EPYC).", "r²SCAN single point with band energies, 5 runs (6 atoms, 294 k-points): from 6 s (bands at 300 k-points) to 10 s (bands at 784 k-points) on 16 vCPUs (AMD EPYC), summing to 40 s.", "BoltzTraP2, band interpolation and Boltzmann transport, 4 runs (6 atoms, 5 bands): from 3 s (54 irreducible k-points) to 7 s (784 irreducible k-points) on 4 vCPUs (AMD EPYC), summing to 18 s.", "Together these used 13 vCPU-minutes."]}}